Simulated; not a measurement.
{"formula": "SnHSe2", "space_group": "Pm", "property": "Bader charges", "method": {"name": "r²SCAN+rVV10, with Bader's analysis of the density", "program": "our DFT code", "known_error": "In our tests on over 100 crystals, our DFT code's and VASP's mean charges of an element differed by 0.01 e in the median, and by about 0.3 e at most, in perchlorates, where our DFT code's match a calculation with all the electrons."}, "notes": ["Sites are numbered by element in the order of the structure's list, and are given only where an element's atoms differ by 0.05 e or more.", "A Bader charge is not an oxidation state: in a salt it's usually smaller, and in an alloy it also counts how the atoms share the space.", "Our own script averages the atoms' charges, and gives any maximum of the density on a bond between two like atoms of a non-metal or metalloid to those atoms.", "The values leave out spin–orbit coupling."], "caution": "The crystal's structure or ground state is in some doubt; see the notes after the results.", "values": {"mean_charges_e": {"Sn": 1.09, "H": -0.02, "Se": -0.53}, "charges_of_unlike_sites_e": {"Sn1": 0.94, "Sn2": 1.24, "Se1": -0.69, "Se2": 0.07, "Se3": -0.75, "Se4": -0.76}, "mean_basin_volumes_Å3": {"Sn": 23.1, "H": 6.3, "Se": 34.8}}, "structure": {"cell": {"a": 6.721, "b": 4.143, "c": 7.149, "beta": 91.8}, "sites": [["Sn", "1a", 0, 0, 0], ["Sn", "1b", 0.4281, 0.5, 0.8228], ["H", "2c", 0.6122, 0.2456, 0.268], ["Se", "1a", 0.2636, 0, 0.6499], ["Se", "1a", 0.7507, 0, 0.3522], ["Se", "1b", 0.3019, 0.5, 0.1495], ["Se", "1b", 0.7944, 0.5, 0.779]], "relaxed_in": "r²SCAN+rVV10", "starting_structure": "a calculated one from the Alexandria database"}, "ground_state": {"method": "r²SCAN+rVV10", "program": "our DFT code", "energy_above_hull_meV_per_atom": 130, "magnetic_order": "none"}, "notes_on_the_results": {"notes": ["The remaining notes are on the crystal's structure and ground state.", "The crystal's relaxation moved far from the starting structure.", "In r²SCAN+rVV10, a gap as narrow as this crystal's is often half the real one, or less."]}, "run_times": {"this_property": ["Our DFT code, r²SCAN+rVV10 single point with Bader charges (8 atoms, 450 k-points): 10 s on 16 vCPUs (AMD EPYC)."]}}